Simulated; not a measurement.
{"formula": "C2H3InO5", "space_group": "I-42d", "property": "infrared spectrum", "method": {"name": "r²SCAN+rVV10, from the harmonic vibrations at Γ and the Born charges, with the response to a field in r²SCAN", "program": "dft", "known_error": "In our tests of r²SCAN on 200 measured infrared and Raman lines of 41 crystals, half of the frequencies were within 1.6% and nine in ten within 7%, soft ones worst, but no intensity was compared with a measurement."}, "notes": ["By symmetry, the optical modes are 15A1 + 15B1, seen in Raman spectra alone; 17B2 + 32E, seen in both Raman and infrared spectra; and 18A2, seen in neither.", "Only a few kinds of bond are examined in naming a mode's motion, so it may also stretch others.", "The lines are at their harmonic, transverse frequencies. Stability away from Γ wasn't calculated. Intensities are areas, averaged over directions and for a mole of the formula as it's written. A relative one has the largest as 100, and is null where symmetry forbids the line. Brackets give the direction of the field that is absorbed. Only the main shares of the kinetic energy are given.", "Harmonic stretches of bonds to H lie several per cent above the real ones.", "The remaining notes are on the crystal's structure and ground state.", "The gap in r²SCAN+rVV10 is typically 20 to 30% too narrow, by our tests."], "caution": "Some of these results are doubtful; see the notes after them.", "structure": {"cell": {"a": 12.297, "c": 6.15}, "sites": [["In", "8d", 0.1444, 0.25, 0.125], ["H", "8d", 0.8804, 0.25, 0.125], ["H", "16e", 0.0624, 0.1238, 0.6654], ["C", "16e", 0.0093, 0.6436, 0.4856], ["O", "8d", 0.8013, 0.25, 0.125], ["O", "16e", 0.0025, 0.1869, 0.9482], ["O", "16e", 0.1009, 0.6213, 0.5656]], "relaxed_in": "r²SCAN+rVV10", "starting_structure": "a measured one from the Crystallography Open Database"}, "values": {"infrared_active_lines": 49, "strongest_line_cm-1": 1574, "its_intensity_km_per_mol": 1118, "total_intensity_km_per_mol": 5391, "highest_polar_longitudinal_frequency_cm-1": 3627, "lines": [{"frequency_cm-1": 28, "symmetry": "A2", "relative_intensity": null, "raman_active": false, "kinetic_energy": "In 50%, O 43%"}, {"frequency_cm-1": 31, "symmetry": "B2 (∥ c)", "relative_intensity": 0, "raman_active": true, "kinetic_energy": "In 52%, O 38%"}, {"frequency_cm-1": 61, "symmetry": "A2", "relative_intensity": null, "raman_active": false, "kinetic_energy": "In 69%, O 26%"}, {"frequency_cm-1": 72, "symmetry": "A2", "relative_intensity": null, "raman_active": false, "kinetic_energy": "O 80%", "motion": "turns HCO₂ groups"}, {"frequency_cm-1": 73, "symmetry": "E (⊥ c)", "relative_intensity": 0, "raman_active": true, "kinetic_energy": "O 56%, In 38%"}, {"frequency_cm-1": 77, "symmetry": "B2 (∥ c)", "relative_intensity": 0, "raman_active": true, "kinetic_energy": "O 54%, C 22%, In 21%", "motion": "shifts HCO₂ groups"}, {"frequency_cm-1": 82, "symmetry": "E (⊥ c)", "relative_intensity": 0, "raman_active": true, "kinetic_energy": "O 61%, C 23%"}, {"frequency_cm-1": 98, "symmetry": "B1", "relative_intensity": null, "raman_active": true, "kinetic_energy": "O 71%", "motion": "shifts HCO₂ groups"}, {"frequency_cm-1": 103, "symmetry": "A1", "relative_intensity": null, "raman_active": true, "kinetic_energy": "O 47%, In 46%"}, {"frequency_cm-1": 107, "symmetry": "E (⊥ c)", "relative_intensity": 0, "raman_active": true, "kinetic_energy": "O 39%, In 35%, C 19%"}, {"frequency_cm-1": 108, "symmetry": "B2 (∥ c)", "relative_intensity": 0, "raman_active": true, "kinetic_energy": "O 87%", "motion": "shifts OH groups"}, {"frequency_cm-1": 123, "symmetry": "E (⊥ c)", "relative_intensity": 0, "raman_active": true, "kinetic_energy": "O 64%, C 23%", "motion": "shifts HCO₂ groups"}, {"frequency_cm-1": 126, "symmetry": "A2", "relative_intensity": null, "raman_active": false, "kinetic_energy": "O 64%, In 26%"}, {"frequency_cm-1": 132, "symmetry": "A1", "relative_intensity": null, "raman_active": true, "kinetic_energy": "O 86%", "motion": "turns HCO₂ groups"}, {"frequency_cm-1": 133, "symmetry": "B2 (∥ c)", "relative_intensity": 0, "raman_active": true, "kinetic_energy": "O 67%", "motion": "turns HCO₂ groups"}, {"frequency_cm-1": 136, "symmetry": "B1", "relative_intensity": null, "raman_active": true, "kinetic_energy": "O 78%", "motion": "turns HCO₂ groups"}, {"frequency_cm-1": 138, "symmetry": "E (⊥ c)", "relative_intensity": 0, "raman_active": true, "kinetic_energy": "O 65%, In 24%"}, {"frequency_cm-1": 161, "symmetry": "A2", "relative_intensity": null, "raman_active": false, "kinetic_energy": "O 48%, C 32%", "motion": "shifts HCO₂ groups"}, {"frequency_cm-1": 166, "symmetry": "E (⊥ c)", "relative_intensity": 10, "raman_active": true, "kinetic_energy": "O 66%"}, {"frequency_cm-1": 168, "symmetry": "A1", "relative_intensity": null, "raman_active": true, "kinetic_energy": "O 39%, C 38%", "motion": "shifts HCO₂ groups"}, {"frequency_cm-1": 171, "symmetry": "B1", "relative_intensity": null, "raman_active": true, "kinetic_energy": "In 51%, C 23%, O 19%"}, {"frequency_cm-1": 181, "symmetry": "E (⊥ c)", "relative_intensity": 1, "raman_active": true, "kinetic_energy": "O 62%, In 21%"}, {"frequency_cm-1": 191, "symmetry": "B2 (∥ c)", "relative_intensity": 9, "raman_active": true, "kinetic_energy": "O 48%, In 33%"}, {"frequency_cm-1": 192, "symmetry": "A2", "relative_intensity": null, "raman_active": false, "kinetic_energy": "O 64%, C 22%", "motion": "shifts HCO₂ groups"}, {"frequency_cm-1": 204, "symmetry": "E (⊥ c)", "relative_intensity": 0, "raman_active": true, "kinetic_energy": "O 64%, In 19%"}, {"frequency_cm-1": 213, "symmetry": "B1", "relative_intensity": null, "raman_active": true, "kinetic_energy": "O 63%, C 25%", "motion": "shifts HCO₂ groups"}, {"frequency_cm-1": 228, "symmetry": "E (⊥ c)", "relative_intensity": 0, "raman_active": true, "kinetic_energy": "O 66%, C 24%", "motion": "shifts HCO₂ groups"}, {"frequency_cm-1": 228, "symmetry": "A1", "relative_intensity": null, "raman_active": true, "kinetic_energy": "O 67%, C 27%", "motion": "shifts HCO₂ groups"}, {"frequency_cm-1": 244, "symmetry": "A1", "relative_intensity": null, "raman_active": true, "kinetic_energy": "O 63%, C 24%", "motion": "shifts HCO₂ groups"}, {"frequency_cm-1": 248, "symmetry": "E (⊥ c)", "relative_intensity": 19, "raman_active": true, "kinetic_energy": "O 54%, C 19%, In 19%"}, {"frequency_cm-1": 250, "symmetry": "B2 (∥ c)", "relative_intensity": 0, "raman_active": true, "kinetic_energy": "O 81%", "motion": "shifts HCO₂ groups"}, {"frequency_cm-1": 253, "symmetry": "E (⊥ c)", "relative_intensity": 2, "raman_active": true, "kinetic_energy": "O 53%, C 24%, H 18%", "motion": "turns HCO₂ groups"}, {"frequency_cm-1": 257, "symmetry": "A2", "relative_intensity": null, "raman_active": false, "kinetic_energy": "O 74%, C 17%", "motion": "shifts HCO₂ groups"}, {"frequency_cm-1": 260, "symmetry": "B2 (∥ c)", "relative_intensity": 2, "raman_active": true, "kinetic_energy": "O 47%, C 25%, H 23%", "motion": "turns HCO₂ groups"}, {"frequency_cm-1": 264, "symmetry": "B1", "relative_intensity": null, "raman_active": true, "kinetic_energy": "O 71%, H 15%", "motion": "turns HCO₂ groups"}, {"frequency_cm-1": 273, "symmetry": "A2", "relative_intensity": null, "raman_active": false, "kinetic_energy": "O 61%, H 22%", "motion": "turns HCO₂ groups"}, {"frequency_cm-1": 273, "symmetry": "E (⊥ c)", "relative_intensity": 7, "raman_active": true, "kinetic_energy": "O 65%, C 18%", "motion": "shifts HCO₂ groups"}, {"frequency_cm-1": 282, "symmetry": "E (⊥ c)", "relative_intensity": 0, "raman_active": true, "kinetic_energy": "O 60%, H 21%, C 16%", "motion": "turns HCO₂ groups"}, {"frequency_cm-1": 293, "symmetry": "A1", "relative_intensity": null, "raman_active": true, "kinetic_energy": "O 49%, H 28%, C 20%", "motion": "turns HCO₂ groups"}, {"frequency_cm-1": 302, "symmetry": "B1", "relative_intensity": null, "raman_active": true, "kinetic_energy": "O 62%, C 15%"}, {"frequency_cm-1": 330, "symmetry": "E (⊥ c)", "relative_intensity": 3, "raman_active": true, "kinetic_energy": "O 85%", "motion": "turns HCO₂ groups"}, {"frequency_cm-1": 330, "symmetry": "B1", "relative_intensity": null, "raman_active": true, "kinetic_energy": "O 68%, C 23%", "motion": "shifts HCO₂ groups"}, {"frequency_cm-1": 346, "symmetry": "B2 (∥ c)", "relative_intensity": 3, "raman_active": true, "kinetic_energy": "O 71%, In 15%", "motion": "turns HCO₂ groups"}, {"frequency_cm-1": 352, "symmetry": "A1", "relative_intensity": null, "raman_active": true, "kinetic_energy": "O 77%, In 15%", "motion": "stretches In–O"}, {"frequency_cm-1": 362, "symmetry": "E (⊥ c)", "relative_intensity": 2, "raman_active": true, "kinetic_energy": "O 70%, In 19%", "motion": "turns HCO₂ groups"}, {"frequency_cm-1": 364, "symmetry": "A2", "relative_intensity": null, "raman_active": false, "kinetic_energy": "O 71%, In 17%", "motion": "turns HCO₂ groups"}, {"frequency_cm-1": 376, "symmetry": "A1", "relative_intensity": null, "raman_active": true, "kinetic_energy": "O 92%", "motion": "shifts OH groups"}, {"frequency_cm-1": 389, "symmetry": "B1", "relative_intensity": null, "raman_active": true, "kinetic_energy": "O 87%", "motion": "shifts OH groups"}, {"frequency_cm-1": 399, "symmetry": "E (⊥ c)", "relative_intensity": 2, "raman_active": true, "kinetic_energy": "O 81%", "motion": "shifts OH groups"}, {"frequency_cm-1": 524, "symmetry": "A2", "relative_intensity": null, "raman_active": false, "kinetic_energy": "O 81%", "motion": "shifts OH groups"}, {"frequency_cm-1": 527, "symmetry": "B2 (∥ c)", "relative_intensity": 8, "raman_active": true, "kinetic_energy": "O 83%", "motion": "shifts OH groups"}, {"frequency_cm-1": 573, "symmetry": "E (⊥ c)", "relative_intensity": 6, "raman_active": true, "kinetic_energy": "O 86%", "motion": "shifts OH groups"}, {"frequency_cm-1": 640, "symmetry": "E (⊥ c)", "relative_intensity": 11, "raman_active": true, "kinetic_energy": "H 96%", "motion": "turns OH groups"}, {"frequency_cm-1": 651, "symmetry": "B2 (∥ c)", "relative_intensity": 6, "raman_active": true, "kinetic_energy": "H 95%", "motion": "turns OH groups"}, {"frequency_cm-1": 655, "symmetry": "A2", "relative_intensity": null, "raman_active": false, "kinetic_energy": "H 92%", "motion": "turns OH groups"}, {"frequency_cm-1": 799, "symmetry": "A2", "relative_intensity": null, "raman_active": false, "kinetic_energy": "O 74%, C 22%", "motion": "bends HCO₂ groups"}, {"frequency_cm-1": 801, "symmetry": "E (⊥ c)", "relative_intensity": 4, "raman_active": true, "kinetic_energy": "O 74%, C 22%", "motion": "bends HCO₂ groups"}, {"frequency_cm-1": 805, "symmetry": "B2 (∥ c)", "relative_intensity": 5, "raman_active": true, "kinetic_energy": "O 74%, C 23%", "motion": "bends HCO₂ groups"}, {"frequency_cm-1": 805, "symmetry": "A1", "relative_intensity": null, "raman_active": true, "kinetic_energy": "O 75%, C 23%", "motion": "bends HCO₂ groups"}, {"frequency_cm-1": 811, "symmetry": "E (⊥ c)", "relative_intensity": 4, "raman_active": true, "kinetic_energy": "O 75%, C 23%", "motion": "bends HCO₂ groups"}, {"frequency_cm-1": 815, "symmetry": "B1", "relative_intensity": null, "raman_active": true, "kinetic_energy": "O 76%, C 22%", "motion": "bends HCO₂ groups"}, {"frequency_cm-1": 990, "symmetry": "E (⊥ c)", "relative_intensity": 22, "raman_active": true, "kinetic_energy": "H 88%", "motion": "turns OH groups"}, {"frequency_cm-1": 995, "symmetry": "B2 (∥ c)", "relative_intensity": 25, "raman_active": true, "kinetic_energy": "H 88%", "motion": "turns OH groups"}, {"frequency_cm-1": 1020, "symmetry": "A2", "relative_intensity": null, "raman_active": false, "kinetic_energy": "H 88%", "motion": "turns OH groups"}, {"frequency_cm-1": 1082, "symmetry": "B2 (∥ c)", "relative_intensity": 0, "raman_active": true, "kinetic_energy": "H 60%, C 35%", "motion": "bends HCO₂ groups"}, {"frequency_cm-1": 1083, "symmetry": "B1", "relative_intensity": null, "raman_active": true, "kinetic_energy": "H 59%, C 36%", "motion": "bends HCO₂ groups"}, {"frequency_cm-1": 1084, "symmetry": "E (⊥ c)", "relative_intensity": 0, "raman_active": true, "kinetic_energy": "H 60%, C 35%", "motion": "bends HCO₂ groups"}, {"frequency_cm-1": 1085, "symmetry": "A2", "relative_intensity": null, "raman_active": false, "kinetic_energy": "H 59%, C 36%", "motion": "bends HCO₂ groups"}, {"frequency_cm-1": 1085, "symmetry": "E (⊥ c)", "relative_intensity": 0, "raman_active": true, "kinetic_energy": "H 59%, C 36%", "motion": "bends HCO₂ groups"}, {"frequency_cm-1": 1086, "symmetry": "A1", "relative_intensity": null, "raman_active": true, "kinetic_energy": "H 59%, C 36%", "motion": "bends HCO₂ groups"}, {"frequency_cm-1": 1362, "symmetry": "B2 (∥ c)", "relative_intensity": 40, "raman_active": true, "kinetic_energy": "H 64%, O 25%", "motion": "bends HCO₂ groups"}, {"frequency_cm-1": 1366, "symmetry": "E (⊥ c)", "relative_intensity": 13, "raman_active": true, "kinetic_energy": "H 64%, O 25%", "motion": "bends HCO₂ groups"}, {"frequency_cm-1": 1366, "symmetry": "B1", "relative_intensity": null, "raman_active": true, "kinetic_energy": "H 68%, O 23%", "motion": "bends HCO₂ groups"}, {"frequency_cm-1": 1370, "symmetry": "E (⊥ c)", "relative_intensity": 0, "raman_active": true, "kinetic_energy": "H 70%, O 22%", "motion": "bends HCO₂ groups"}, {"frequency_cm-1": 1377, "symmetry": "A2", "relative_intensity": null, "raman_active": false, "kinetic_energy": "H 57%, O 28%, C 15%", "motion": "bends HCO₂ groups"}, {"frequency_cm-1": 1380, "symmetry": "A1", "relative_intensity": null, "raman_active": true, "kinetic_energy": "H 72%, O 20%", "motion": "bends HCO₂ groups"}, {"frequency_cm-1": 1394, "symmetry": "A2", "relative_intensity": null, "raman_active": false, "kinetic_energy": "O 39%, H 36%, C 25%", "motion": "stretches C–O symmetrically"}, {"frequency_cm-1": 1397, "symmetry": "B2 (∥ c)", "relative_intensity": 1, "raman_active": true, "kinetic_energy": "O 46%, C 31%, H 23%", "motion": "stretches C–O symmetrically"}, {"frequency_cm-1": 1398, "symmetry": "E (⊥ c)", "relative_intensity": 0, "raman_active": true, "kinetic_energy": "O 44%, C 30%, H 26%", "motion": "stretches C–O symmetrically"}, {"frequency_cm-1": 1399, "symmetry": "A1", "relative_intensity": null, "raman_active": true, "kinetic_energy": "O 48%, C 33%, H 19%", "motion": "stretches C–O symmetrically"}, {"frequency_cm-1": 1404, "symmetry": "E (⊥ c)", "relative_intensity": 13, "raman_active": true, "kinetic_energy": "O 48%, C 34%, H 18%", "motion": "stretches C–O symmetrically"}, {"frequency_cm-1": 1405, "symmetry": "B1", "relative_intensity": null, "raman_active": true, "kinetic_energy": "O 46%, C 32%, H 22%", "motion": "stretches C–O symmetrically"}, {"frequency_cm-1": 1561, "symmetry": "A1", "relative_intensity": null, "raman_active": true, "kinetic_energy": "C 70%, O 25%", "motion": "stretches C–O antisymmetrically"}, {"frequency_cm-1": 1574, "symmetry": "E (⊥ c)", "relative_intensity": 100, "raman_active": true, "kinetic_energy": "C 69%, O 23%", "motion": "stretches C–O antisymmetrically"}, {"frequency_cm-1": 1577, "symmetry": "B2 (∥ c)", "relative_intensity": 76, "raman_active": true, "kinetic_energy": "C 68%, O 22%", "motion": "stretches C–O antisymmetrically"}, {"frequency_cm-1": 1580, "symmetry": "A2", "relative_intensity": null, "raman_active": false, "kinetic_energy": "C 70%, O 25%", "motion": "stretches C–O antisymmetrically"}, {"frequency_cm-1": 1623, "symmetry": "E (⊥ c)", "relative_intensity": 29, "raman_active": true, "kinetic_energy": "C 68%, O 26%", "motion": "stretches C–O antisymmetrically"}, {"frequency_cm-1": 1648, "symmetry": "B1", "relative_intensity": null, "raman_active": true, "kinetic_energy": "C 67%, O 27%", "motion": "stretches C–O antisymmetrically"}, {"frequency_cm-1": 3035, "symmetry": "E (⊥ c)", "relative_intensity": 0, "raman_active": true, "kinetic_energy": "H 92%", "motion": "stretches C–H"}, {"frequency_cm-1": 3036, "symmetry": "B2 (∥ c)", "relative_intensity": 0, "raman_active": true, "kinetic_energy": "H 92%", "motion": "stretches C–H"}, {"frequency_cm-1": 3037, "symmetry": "A2", "relative_intensity": null, "raman_active": false, "kinetic_energy": "H 92%", "motion": "stretches C–H"}, {"frequency_cm-1": 3038, "symmetry": "E (⊥ c)", "relative_intensity": 0, "raman_active": true, "kinetic_energy": "H 92%", "motion": "stretches C–H"}, {"frequency_cm-1": 3040, "symmetry": "A1", "relative_intensity": null, "raman_active": true, "kinetic_energy": "H 92%", "motion": "stretches C–H"}, {"frequency_cm-1": 3040, "symmetry": "B1", "relative_intensity": null, "raman_active": true, "kinetic_energy": "H 92%", "motion": "stretches C–H"}, {"frequency_cm-1": 3620, "symmetry": "E (⊥ c)", "relative_intensity": 56, "raman_active": true, "kinetic_energy": "H 94%", "motion": "stretches O–H"}, {"frequency_cm-1": 3621, "symmetry": "A1", "relative_intensity": null, "raman_active": true, "kinetic_energy": "H 94%", "motion": "stretches O–H"}, {"frequency_cm-1": 3627, "symmetry": "B1", "relative_intensity": null, "raman_active": true, "kinetic_energy": "H 94%", "motion": "stretches O–H"}]}, "ground_state": {"method": "r²SCAN+rVV10", "program": "dft", "energy_above_hull_meV_per_atom": 96, "magnetic_order": "none"}, "notes_on_the_results": {"notes": ["The Born charges, as means over directions and each element's atoms, are 3.42 for In, 0.25 for H, 1.44 for C and −1.41 for O. A line's dipole needn't follow from the mean Born charges, since their principal values run from −0.01 to 0.72 for H, from 0.32 to 3.06 for C and from −2.55 to −0.60 for O.", "The lowest vibration at Γ, at 28 cm⁻¹, is too near zero to tell whether the crystal would distort."]}, "run_times": {"this_property": ["r²SCAN+rVV10 finite-difference Γ-point phonons with their ground state (44 atoms, 24 k-points): 5.9 min on 16 vCPUs (Intel Xeon).", "r²SCAN DFPT permittivity and Born charges with their ground state (44 atoms, 24 k-points, further k-points of its own for the field's response): 24 s on 16 vCPUs (Intel Xeon).", "Together these used 1.7 vCPU-hours."]}}